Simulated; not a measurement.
{"formula": "NiPd6Au2", "space_group": "Fmmm", "property": "band gap", "method": {"name": "HSE06, without phonons or spin–orbit coupling", "program": "dft", "known_error": "In our tests HSE06 closed several narrow gaps, of up to 0.3 eV, and an optical one of 0.75 eV. A zero can also be false where the real crystal has a lower symmetry."}, "notes": ["The remaining notes are on the crystal's structure and ground state.", "r²SCAN can give a metal moments that are too large, or that the real one lacks, and can choose the wrong order."], "caution": "The crystal's structure or ground state is in some doubt; see the notes after the results.", "values": {"band_gap_eV": 0.0}, "structure": {"cell": {"a": 3.92, "b": 11.791, "c": 11.802}, "sites": [["Ni", "4a", 0, 0, 0], ["Pd", "8i", 0, 0, 0.3343], ["Pd", "16m", 0, 0.164, 0.167], ["Au", "8h", 0, 0.3376, 0]], "relaxed_in": "r²SCAN", "starting_structure": "a calculated one from the Alexandria database"}, "ground_state": {"method": "r²SCAN", "program": "dft", "energy_above_hull_meV_per_atom": 33, "band_gap_eV": 0.0, "band_gap_with_spin_orbit_eV": 0.0, "magnetic_order": "ferromagnetic", "kind_of_order_is_decided_in_this_method": false}, "notes_on_the_results": {"notes": ["Neither spin has a gap at the Fermi level in HSE06.", "The remaining notes are on the crystal's structure and ground state.", "A distortion to a lower symmetry strains the crystal by up to 0.3% and shifts atoms by up to 0.01 Å, which is averaged out in the structure that is given."]}, "run_times": {"this_property": ["HSE06 single point with band energies (9 atoms, 140 k-points, bands at 12 k-points, spin-polarised): 1.9 min on 16 vCPUs (AMD EPYC).", "HSE06 single point (9 atoms, 140 k-points, spin-polarised): 8.2 min on 16 vCPUs (Intel Xeon).", "Together these used 2.7 vCPU-hours."]}}